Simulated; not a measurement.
{"formula": "C7H12N2O2", "space_group": "P-1", "property": "Bader charges", "method": {"name": "r²SCAN+rVV10, with Bader's analysis of the density", "program": "our DFT code", "known_error": "In our tests on over 100 crystals, our DFT code's and VASP's mean charges of an element differed by 0.01 e in the median, and by about 0.3 e at most, in perchlorates, where our DFT code's match a calculation with all the electrons."}, "notes": ["Sites are numbered by element in the order of the structure's list, and are given only where an element's atoms differ by 0.05 e or more.", "A Bader charge is not an oxidation state: in a salt it's usually smaller, and in an alloy it also counts how the atoms share the space.", "Our own script averages the atoms' charges, and gives any maximum of the density on a bond between two like atoms of a non-metal or metalloid to those atoms.", "The remaining notes are on the crystal's structure and ground state.", "In a crystal of molecules, the gap in r²SCAN+rVV10 was typically 35 to 45% narrower than by G₀W₀ in our tests."], "values": {"mean_charges_e": {"C": 0.53, "H": 0.12, "O": -1.25, "N": -1.31}, "charges_of_unlike_sites_e": {"C1": -0.03, "C2": 1.51, "C3": 0.38, "C4": 0.38, "C5": -0.02, "C6": 1.49, "C7": -0.02, "H1": 0.02, "H2": 0.5, "H3": 0.06, "H4": 0.06, "H5": 0.03, "H6": 0.05, "H7": 0.48, "H8": 0.04, "H9": 0.06, "H10": 0.08, "H11": 0.02, "H12": 0.02}, "mean_basin_volumes_Å3": {"C": 7.4, "H": 5.7, "O": 16.9, "N": 13.7}}, "structure": {"cell": {"a": 5.561, "b": 7.799, "c": 9.652, "alpha": 110.28, "beta": 90.86, "gamma": 110.21}, "sites": [["C", "2i", 0.003, 0.0604, 0.2585], ["C", "2i", 0.1399, 0.2964, 0.8677], ["C", "2i", 0.2336, 0.1322, 0.7802], ["C", "2i", 0.2335, 0.4907, 0.7002], ["C", "2i", 0.4497, 0.1352, 0.8825], ["C", "2i", 0.4904, 0.2778, 0.6045], ["C", "2i", 0.4974, 0.5169, 0.3108], ["H", "2i", 0.0501, 0.8169, 0.6746], ["H", "2i", 0.0413, 0.5245, 0.8888], ["H", "2i", 0.0621, 0.0815, 0.1567], ["H", "2i", 0.1067, 0.4054, 0.5923], ["H", "2i", 0.1643, 0.0595, 0.3239], ["H", "2i", 0.2498, 0.6428, 0.7298], ["H", "2i", 0.3345, -0.0042, 0.5769], ["H", "2i", 0.3827, 0.1225, 0.9852], ["H", "2i", 0.394, 0.4261, 0.3711], ["H", "2i", 0.3857, 0.4565, 0.1987], ["H", "2i", 0.3804, 0.729, 0.0899], ["H", "2i", 0.5075, 0.0117, 0.8244], ["O", "2i", 0.0731, 0.2942, 0.9899], ["O", "2i", 0.3863, 0.7568, 0.5013], ["N", "2i", 0.1143, 0.429, 0.817], ["N", "2i", 0.3244, 0.13, 0.6375]], "relaxed_in": "r²SCAN+rVV10", "starting_structure": "a measured one from the Crystallography Open Database"}, "ground_state": {"method": "r²SCAN+rVV10", "program": "our DFT code", "energy_above_hull_meV_per_atom": 120, "magnetic_order": "none"}, "run_times": {"this_property": ["Our DFT code, r²SCAN+rVV10 single point with Bader charges (46 atoms, 120 k-points): 40 s on 16 vCPUs (Intel Xeon)."]}}